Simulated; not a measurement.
{"formula": "SiP2O7", "space_group": "P2_1/c", "property": "elastic stiffness", "method": {"name": "r²SCAN, from the stresses under strains of about 1% with the atoms relaxed, at 0 K", "program": "dft", "known_error": "In our tests of r²SCAN on semiconductors and insulators without moments, the bulk modulus was typically 6% from the measured one (167 crystals), and the shear modulus 4%, mostly too high (57)."}, "notes": ["The constants are the independent ones, in Voigt's notation, with x along a and y in the plane of a and b.", "The first three moduli are a polycrystal's, as Hill's means of Reuss's and Voigt's bounds, and they give the sound speeds and the Debye temperature. The hydrostatic bulk modulus is a single crystal's, in the limit of zero pressure. The minimum conductivity is Cahill's estimate of what vibrations alone would carry in the same solid fully disordered, at high temperature, and isn't the crystal's.", "An elastically stable crystal can still have unstable vibrations.", "The remaining notes are on the crystal's structure and ground state.", "The gap in r²SCAN is typically 20 to 30% too narrow, by our tests."], "structure": {"cell": {"a": 4.729, "b": 12.032, "c": 9.079, "beta": 122.56}, "sites": [["Si", "4e", 0.068, 0.1494, 0.3467], ["P", "4e", 0.3308, 0.6974, 0.5525], ["P", "4e", 0.505, 0.5182, 0.804], ["O", "4e", 0.046, 0.7372, 0.5696], ["O", "4e", 0.1802, 0.0361, 0.262], ["O", "4e", 0.2187, 0.5646, 0.1421], ["O", "4e", 0.2436, 0.6874, 0.3672], ["O", "4e", 0.3515, 0.2363, 0.3358], ["O", "4e", 0.3877, 0.1108, 0.5631], ["O", "4e", 0.417, 0.5731, 0.6256]], "relaxed_in": "r²SCAN", "starting_structure": "a measured one from the Crystallography Open Database"}, "values": {"bulk_modulus_GPa": 68.6, "shear_modulus_GPa": 77.6, "young_modulus_GPa": 169, "poisson_ratio": 0.09, "elastically_stable": true, "elastic_constants_GPa": {"C11": 173, "C12": 38.5, "C13": -21.8, "C22": 137, "C23": 36.3, "C33": 202, "C44": 97.0, "C55": 75.3, "C66": 84.5, "C15": -0.1, "C25": 13.5, "C35": -18.0, "C46": -17.4}, "density_g_per_cm3": 3.08, "hydrostatic_bulk_modulus_GPa": 68.5, "bulk_modulus_bounds_GPa": [68.5, 68.8], "shear_modulus_bounds_GPa": [73.1, 82.0], "universal_anisotropy_index": 0.61, "bulk_over_shear_modulus": 0.88, "young_moduli_along_x_y_z_GPa": [156, 116, 180], "linear_compressibilities_along_x_y_z_per_TPa": [5.37, 4.49, 4.74], "longitudinal_sound_speed_km_per_s": 7.47, "transverse_sound_speed_km_per_s": 5.02, "mean_sound_speed_km_per_s": 5.48, "debye_temperature_K": 736, "minimum_lattice_thermal_conductivity_W_per_m_K": 2.0}, "measured": ["Measured on SiP2O7 (AIII, monoclinic, P21/c): density 3.046 g/cm³ (single crystal, X-ray density, X-ray diffraction)."], "ground_state": {"method": "r²SCAN", "program": "dft", "energy_above_hull_meV_per_atom": 0, "magnetic_order": "none"}, "run_times": {"this_property": ["r²SCAN relaxation in a fixed cell for the elastic constants, 9 runs (40 atoms, 48 k-points): from 20 s (3 steps) to 64 s (6 steps) on 16 vCPUs (AMD EPYC), summing to 5.9 min."]}}